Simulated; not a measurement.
{"formula": "C10H9NO2Se", "space_group": "P-1", "property": "spin–orbit splittings at the band edges", "method": {"name": "r²SCAN with spin–orbit coupling", "program": "dft", "known_error": "In our tests on 11 semiconductors with no atom heavier than tellurium, r²SCAN's split-off energies were typically 5% under the measured ones (in Carrier and Wei, arXiv:cond-mat/0403409), while its gaps are usually too narrow, and its spin splittings have had only one test against measurement (Sakano et al., arXiv:1205.3005)."}, "notes": ["The bands, and so the gap, were made self-consistent with spin–orbit coupling, with no atom moved.", "The crystal has an inversion, which with time reversal keeps every level twofold, so no band's spins are split.", "Coordinates of k are in the reciprocal axes of the conventional cell.", "The remaining notes are on the crystal's structure and ground state.", "In a crystal of molecules, the gap in r²SCAN+rVV10 was typically 35 to 45% narrower than by G₀W₀ in our tests."], "structure": {"cell": {"a": 6.739, "b": 7.82, "c": 9.505, "alpha": 72.33, "beta": 74.75, "gamma": 71.13}, "sites": [["C", "2i", 0.017, 0.4549, 0.316], ["C", "2i", 0.043, 0.3257, 0.9182], ["C", "2i", 0.1188, 0.4408, 0.7844], ["C", "2i", 0.1112, 0.9787, 0.2802], ["C", "2i", 0.1677, 0.6849, 0.0505], ["C", "2i", 0.1711, 0.2128, 0.0332], ["C", "2i", 0.2282, 0.4651, 0.2815], ["C", "2i", 0.3061, 0.5793, 0.1495], ["C", "2i", 0.3366, 0.9381, 0.2997], ["C", "2i", 0.3935, 0.7847, 0.4365], ["H", "2i", 0.0369, 0.6366, 0.5798], ["H", "2i", 0.2828, 0.4476, 0.7612], ["H", "2i", 0.2952, 0.8207, 0.5398], ["H", "2i", 0.3349, 0.381, 0.3592], ["H", "2i", 0.3584, 0.0689, 0.3046], ["H", "2i", 0.3738, 0.6536, 0.4314], ["H", "2i", 0.4419, 0.9073, 0.196], ["H", "2i", 0.4697, 0.5869, 0.1226], ["H", "2i", 0.4394, 0.2357, 0.5606], ["O", "2i", 0.022, 0.0958, 0.6321], ["O", "2i", 0.3567, 0.2064, 0.0283], ["N", "2i", 0.0501, 0.1115, 0.1524], ["Se", "2i", 0.2332, 0.8522, 0.8657]], "relaxed_in": "r²SCAN+rVV10", "starting_structure": "a measured one from the Crystallography Open Database"}, "values": {"r²SCAN_gap_without_the_coupling_eV": 2.56, "r²SCAN_gap_with_the_coupling_eV": 2.56, "valence_top_at": "near k = (0.48, 0.46, −0.02)", "conduction_bottom_at": "near k = (0.17, 0.25, 0.58)", "valence_spin_splitting_meV": 0, "valence_spin_splitting_coefficient_α_eV_Å": 0, "conduction_spin_splitting_meV": 0, "conduction_spin_splitting_coefficient_α_eV_Å": 0}, "ground_state": {"method": "r²SCAN+rVV10", "program": "dft", "energy_above_hull_meV_per_atom": 203, "magnetic_order": "none"}, "notes_on_the_results": {"notes": ["Without the coupling, neither edge is a threefold level that lies clear of the other bands, so no split-off energy is given.", "The remaining notes are on the crystal's structure and ground state.", "Its volume ends 8% smaller than in the measured structure from which it began. The calculation leaves out thermal and zero-point expansion."]}, "run_times": {"this_property": ["r²SCAN single point, 2 runs (46 atoms): 8 s (24 k-points) and 20 s (90 k-points) on 16 vCPUs.", "r²SCAN single point with band energies, 3 runs (46 atoms, 24 k-points): from 10 s (bands at 22 k-points) to 19 s (bands at 93 k-points) on 16 vCPUs (Intel Xeon), summing to 40 s.", "r²SCAN+SOC single point with band energies (46 atoms, 24 k-points, with a search for the band edges over many further k-points): 39 s on 16 vCPUs (Intel Xeon).", "Together these used 29 vCPU-minutes."]}}